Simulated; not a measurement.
{"material": "VNi₂Ga on GaP(110)", "family": "metallic compounds on III–V and II–VI semiconductors", "design": {"semiconductor": "GaP", "face": "(110)", "contact": "VNi2Ga"}, "name": "VNi₂Ga on GaP(110)", "semiconductor": "GaP", "semiconductor_face": "(110)", "contact": "VNi2Ga", "contact_structure": "relaxed from COD 1522462", "contact_space_group": "Fm-3m", "spin": "none, so any magnetic order is left out", "terminating_element": null, "segregated_element": null, "method": "Periodic cells of alternating semiconductor and contact, each with two interfaces and its own orientation of the contact, which takes the strain. The learned potential PET-MAD chose each cell's endings and arrangement. Our DFT code then relaxed all but the semiconductor's middle in r²SCAN (PAW, 480 eV). A barrier joins r²SCAN's Fermi level to the bulk's HSE06 band edges through the electrostatic potential in that middle, with spin–orbit coupling in the valence edge. It and the interface energy are means of the cell's two interfaces. The interface energy is against the bulk semiconductor and the strained contact, whose strain energy is the learned potential's, at the chemical potentials given, which are in the middle of any range that is left free, and against the pure element for any added atoms. That with no reservoir has each cell at the potentials that favour it least, of those that the two crystals allow. A relaxation has settled once its forces are under 0.12 eV/Å and the next step promises under 0.03 eV, or once they are under 0.35 eV/Å and two steps have gained under 0.03 eV.", "check_against_measurements": {"summary": "This method failed its comparison with measurements on such contacts. Against 47 published barriers of cleanly laid contacts on III–V crystals, nearly all pure metals and two on an antimony-covered face, it was 0.30 eV off (root mean square), and 0.19 eV too low on average. The difference between two contacts on one crystal was 0.22 eV off, which is worse than the 0.17 eV of predicting none, though the difference between two semiconductors under one metal did beat that. These compounds, the ordered alloys and interface energies are unchecked. So these values are this method's, and aren't known to be a real contact's.", "properties": {}}, "notes": ["every interface is clean and at 0 K; the search lets the outer 3 to 4 Å of each crystal mix, which for a reactive metal can take up most or all of the contact, as that may be only 11 Å thick", "the search is short and can miss the lowest arrangement, and the barriers have no image lowering or band bending", "the k-mesh is shifted to leave out the zone's centre, so states at a band's very edge aren't sampled; a negative barrier means that the Fermi level lies in the band, and its size is rough", "VASP supplied the band edges' small steps from the k-mesh to the true extrema, and the spin–orbit shift"], "electron_barrier_eV": 1.2, "hole_barrier_eV": 1.03, "hse06_band_gap_eV": 2.23, "interface_energy_J_per_m2": 0.61, "interface_energy_with_no_reservoir_J_per_m2": 1.22, "values_are": "means over the cells", "cells_without_a_result": 0, "barrier_standard_error_eV": 0.08, "barrier_standard_error_is": "from the 0.14 eV by which such a contact's cells usually scatter", "chemical_potentials_against_the_elements_eV": {"Ga": -0.53, "P": -0.53, "V": -0.34, "Ni": -0.17}, "cells": [{"contact_face": "(100)", "contact_strains_percent": [0.7, -5.1], "area_angstrom2": 63.0, "formula": "Ga55Ni42P42V16", "electron_barrier_eV": 1.25, "hole_barrier_eV": 0.98, "interface_energy_J_per_m2": 0.74, "rough_electron_barriers_at_the_semiconductors_upper_and_lower_faces_from_the_field_in_its_middle_eV": [1.13, 1.38], "k_mesh": [6, 2, 1], "largest_force_eV_per_angstrom": 0.081, "relaxation_settled": true, "thickest_mixed_layer_angstrom": 0.5, "contact_atoms": 74, "contact_atoms_over_3.6_angstrom_from_the_semiconductors": 46, "structure_from_the_learned_potential": {"lattice_angstrom": [[0.0, 5.45, 0.0], [-11.561, 0.0, 0.0], [-3.765, 0.088, 39.389]], "species": ["Ni", "Ni", "Ni", "Ni", "Ni", "Ni", "Ni", "Ni", "Ga", "V", "Ga", "V", "V", "Ga", "Ga", "V", "Ni", "Ni", "Ni", "Ni", "Ni", "Ni", "P", "Ni", "Ni", "P", "P", "Ga", "P", "P", "Ga", "Ga", "Ga", "P", "P", "Ga", "Ga", "P", "P", "Ga", "Ga", "Ga", "Ga", "P", "P", "P", "Ga", "P", "Ga", "P", "Ga", "P", "Ga", "P", "Ga", "P", "Ga", "P", "Ga", "P", "Ga", "P", "Ga", "P", "Ga", "P", "Ga", "P", "Ga", "P", "Ga", "P", "Ga", "P", "Ga", "P", "Ga", "P", "Ga", "P", "Ga", "P", "Ga", "P", "Ga", "P", "Ga", "P", "P", "P", "P", "Ga", "Ga", "Ga", "Ga", "Ga", "P", "Ga", "P", "P", "Ni", "Ni", "P", "Ga", "Ga", "P", "P", "Ni", "Ni", "Ni", "Ni", "Ni", "Ni", "Ni", "Ni", "V", "Ga", "V", "Ga", "Ga", "V", "Ga", "V", "Ni", "Ni", "Ni", "Ni", "Ni", "Ni", "Ni", "Ni", "V", "Ga", "V", "Ga", "V", "Ga", "V", "Ga", "Ni", "Ni", "Ni", "Ni", "Ni", "Ni", "Ni", "Ni", "V", "Ga", "V", "Ga", "V", "Ga", "V", "Ga"], "cartesian_positions_angstrom": [[-10.98, 3.154, -17.507], [-8.246, 3.147, -17.516], [-8.291, 0.329, -17.455], [-10.931, 0.319, -17.442], [-2.128, 0.33, -17.397], [-5.576, 0.328, -17.454], [-2.111, 3.067, -17.394], [-5.586, 3.071, -17.448], [-3.865, 1.684, -16.241], [-3.855, 4.403, -16.204], [-9.616, 1.878, -16.029], [-7.01, 1.662, -15.829], [-0.666, 1.658, -15.811], [-0.692, 4.393, -15.802], [-6.983, 4.399, -15.823], [-9.619, 4.601, -15.538], [-2.463, 3.037, -14.858], [-2.455, 0.323, -14.847], [-5.24, 0.321, -14.847], [-5.241, 3.044, -14.854], [-8.33, 2.66, -13.941], [-10.918, 2.668, -13.947], [-9.624, 0.798, -13.813], [-0.06, 5.44, -13.645], [-7.628, 5.432, -13.653], [-1.442, 1.666, -13.43], [-6.254, 1.662, -13.431], [-3.844, 4.502, -13.465], [-0.005, 4.229, -11.758], [-7.68, 4.228, -11.761], [-9.624, 2.903, -11.587], [-1.821, 2.774, -11.377], [-5.865, 2.773, -11.381], [-3.842, 3.961, -11.288], [-9.624, 1.42, -9.726], [-7.752, 5.444, -9.708], [-11.497, 5.445, -9.706], [-1.87, 1.329, -9.56], [-5.819, 1.33, -9.56], [-3.845, 5.507, -9.536], [-9.627, 2.714, -7.736], [-1.897, 2.74, -7.675], [-5.797, 2.74, -7.675], [-11.531, 4.098, -7.743], [-7.725, 4.099, -7.744], [-3.847, 4.081, -7.66], [0.015, -0.006, -5.794], [-1.914, 1.361, -5.766], [-7.715, -0.007, -5.794], [-9.631, 1.364, -5.795], [-3.85, 0.013, -5.76], [-5.787, 1.361, -5.766], [-9.634, 2.725, -3.854], [0.0, 4.088, -3.854], [-5.781, 2.725, -3.854], [-7.708, 4.088, -3.854], [-1.927, 2.725, -3.854], [-3.854, 4.088, -3.854], [-7.708, 0.0, -1.927], [-9.634, 1.362, -1.927], [-3.854, 0.0, -1.927], [-5.781, 1.362, -1.927], [0.0, 0.0, -1.927], [-1.927, 1.362, -1.927], [-5.781, 2.725, 0.0], [-7.708, 4.088, 0.0], [-1.927, 2.725, 0.0], [-3.854, 4.088, 0.0], [-9.634, 2.725, 0.0], [0.0, 4.088, 0.0], [-3.854, 0.0, 1.927], [-5.781, 1.362, 1.927], [0.0, 0.0, 1.927], [-1.927, 1.362, 1.927], [-7.708, 0.0, 1.927], [-9.634, 1.362, 1.927], [-1.927, 2.725, 3.854], [-3.854, 4.088, 3.854], [-9.634, 2.725, 3.854], [0.0, 4.088, 3.854], [-5.781, 2.725, 3.854], [-7.708, 4.088, 3.854], [-0.02, 0.005, 5.767], [-1.951, 1.358, 5.79], [-7.68, 0.026, 5.738], [-9.631, 1.336, 5.748], [-3.868, -0.024, 5.8], [-5.768, 1.378, 5.824], [-7.701, 4.117, 7.644], [-0.0, 4.021, 7.653], [-3.893, 4.053, 7.755], [-9.611, 2.763, 7.6], [-1.94, 2.686, 7.742], [-5.823, 2.717, 7.791], [-11.386, 5.334, 9.552], [-7.659, 5.425, 9.576], [-1.852, 1.158, 9.549], [-3.935, 5.464, 9.62], [-9.557, 1.435, 9.522], [-5.932, 1.585, 9.876], [-7.768, 1.933, 11.323], [-4.526, 1.425, 11.567], [-7.7, 4.162, 11.566], [-10.491, 1.861, 11.61], [-1.924, 1.838, 11.755], [-10.83, 4.565, 11.812], [-4.327, 4.612, 11.836], [-5.917, 3.221, 12.415], [-6.428, 5.669, 12.712], [-9.026, 5.695, 12.776], [-9.16, 3.249, 12.95], [-0.357, 3.115, 13.068], [-3.27, 3.159, 13.162], [-0.349, 0.5, 13.157], [-3.155, 0.41, 13.289], [-7.621, 1.795, 14.218], [-4.941, 1.77, 14.237], [-4.935, 4.51, 14.354], [-7.631, 4.518, 14.488], [-10.384, 1.795, 14.542], [-10.42, 4.539, 14.566], [-1.753, 4.489, 14.596], [-1.795, 1.804, 14.599], [-3.523, 3.146, 15.797], [-3.515, 0.436, 15.826], [-6.239, 3.112, 15.914], [-0.263, 0.447, 16.031], [-0.234, 3.17, 16.046], [-8.946, 3.138, 16.006], [-8.925, 0.478, 15.999], [-6.232, 0.483, 15.95], [-1.929, 4.526, 17.32], [-10.371, 4.536, 17.509], [-10.389, 1.807, 17.522], [-7.57, 1.81, 17.576], [-7.571, 4.524, 17.525], [-4.802, 4.516, 17.431], [-4.795, 1.805, 17.456], [-1.946, 1.81, 17.284], [-0.477, 0.462, 18.734], [-8.992, 3.171, 19.102], [-6.162, 0.427, 19.064], [-3.275, 3.152, 18.868], [-8.97, 0.436, 19.089], [-6.149, 3.174, 19.08], [-3.278, 0.45, 18.841], [-0.474, 3.148, 18.749], [-1.823, 1.796, 20.368], [-10.634, 1.795, 20.364], [-10.625, 4.536, 20.353], [-7.579, 4.524, 20.585], [-7.58, 1.803, 20.549], [-4.603, 1.791, 20.445], [-4.62, 4.535, 20.419], [-1.82, 4.538, 20.291]]}, "structure_relaxed_in_r2scan": {"lattice_angstrom": [[0.0, 5.45, 0.0], [-11.561, 0.0, 0.0], [-3.768, 0.072, 39.393]], "species": ["Ni", "Ni", "Ni", "Ni", "Ni", "Ni", "Ni", "Ni", "Ga", "V", "Ga", "V", "V", "Ga", "Ga", "V", "Ni", "Ni", "Ni", "Ni", "Ni", "Ni", "P", "Ni", "Ni", "P", "P", "Ga", "P", "P", "Ga", "Ga", "Ga", "P", "P", "Ga", "Ga", "P", "P", "Ga", "Ga", "Ga", "Ga", "P", "P", "P", "Ga", "P", "Ga", "P", "Ga", "P", "Ga", "P", "Ga", "P", "Ga", "P", "Ga", "P", "Ga", "P", "Ga", "P", "Ga", "P", "Ga", "P", "Ga", "P", "Ga", "P", "Ga", "P", "Ga", "P", "Ga", "P", "Ga", "P", "Ga", "P", "Ga", "P", "Ga", "P", "Ga", "P", "P", "P", "P", "Ga", "Ga", "Ga", "Ga", "Ga", "P", "Ga", "P", "P", "Ni", "Ni", "P", "Ga", "Ga", "P", "P", "Ni", "Ni", "Ni", "Ni", "Ni", "Ni", "Ni", "Ni", "V", "Ga", "V", "Ga", "Ga", "V", "Ga", "V", "Ni", "Ni", "Ni", "Ni", "Ni", "Ni", "Ni", "Ni", "V", "Ga", "V", "Ga", "V", "Ga", "V", "Ga", "Ni", "Ni", "Ni", "Ni", "Ni", "Ni", "Ni", "Ni", "V", "Ga", "V", "Ga", "V", "Ga", "V", "Ga"], "cartesian_positions_angstrom": [[-10.952, 3.181, -17.468], [-8.27, 3.171, -17.494], [-8.321, 0.332, -17.446], [-10.897, 0.324, -17.419], [-2.141, 0.352, -17.411], [-5.564, 0.347, -17.469], [-2.147, 3.074, -17.416], [-5.55, 3.079, -17.477], [-3.869, 1.678, -16.29], [-3.852, 4.41, -16.176], [-9.61, 1.89, -15.984], [-7.004, 1.687, -15.837], [-0.669, 1.68, -15.809], [-0.725, 4.405, -15.796], [-6.964, 4.411, -15.827], [-9.623, 4.594, -15.533], [-2.488, 2.975, -14.879], [-2.471, 0.375, -14.853], [-5.237, 0.365, -14.855], [-5.222, 2.99, -14.882], [-8.347, 2.625, -13.887], [-10.919, 2.632, -13.889], [-9.632, 0.806, -13.758], [-0.042, 5.42, -13.63], [-7.657, 5.415, -13.644], [-1.407, 1.67, -13.427], [-6.302, 1.672, -13.439], [-3.847, 4.482, -13.509], [-0.008, 4.215, -11.749], [-7.687, 4.216, -11.757], [-9.628, 2.872, -11.618], [-1.832, 2.766, -11.39], [-5.863, 2.765, -11.399], [-3.848, 3.968, -11.315], [-9.629, 1.416, -9.733], [-7.756, 5.433, -9.708], [-11.502, 5.433, -9.703], [-1.876, 1.325, -9.565], [-5.823, 1.326, -9.57], [-3.85, 5.505, -9.556], [-9.63, 2.712, -7.742], [-1.902, 2.735, -7.68], [-5.798, 2.735, -7.683], [-11.536, 4.093, -7.739], [-7.724, 4.094, -7.742], [-3.85, 4.081, -7.675], [0.013, -0.006, -5.796], [-1.915, 1.359, -5.768], [-7.715, -0.006, -5.797], [-9.632, 1.366, -5.796], [-3.852, 0.008, -5.769], [-5.788, 1.359, -5.769], [-9.634, 2.725, -3.854], [0.0, 4.088, -3.854], [-5.781, 2.725, -3.854], [-7.708, 4.088, -3.854], [-1.927, 2.725, -3.854], [-3.854, 4.088, -3.854], [-7.708, 0.0, -1.927], [-9.634, 1.362, -1.927], [-3.854, 0.0, -1.927], [-5.781, 1.362, -1.927], [0.0, 0.0, -1.927], [-1.927, 1.362, -1.927], [-5.781, 2.725, 0.0], [-7.708, 4.088, 0.0], [-1.927, 2.725, 0.0], [-3.854, 4.088, 0.0], [-9.634, 2.725, 0.0], [0.0, 4.088, 0.0], [-3.854, 0.0, 1.927], [-5.781, 1.362, 1.927], [0.0, 0.0, 1.927], [-1.927, 1.362, 1.927], [-7.708, 0.0, 1.927], [-9.634, 1.362, 1.927], [-1.927, 2.725, 3.854], [-3.854, 4.088, 3.854], [-9.634, 2.725, 3.854], [0.0, 4.088, 3.854], [-5.781, 2.725, 3.854], [-7.708, 4.088, 3.854], [-0.02, 0.006, 5.774], [-1.95, 1.358, 5.789], [-7.683, 0.023, 5.743], [-9.631, 1.337, 5.744], [-3.864, -0.026, 5.803], [-5.767, 1.374, 5.809], [-7.703, 4.097, 7.633], [-0.004, 4.01, 7.648], [-3.882, 4.052, 7.75], [-9.614, 2.747, 7.606], [-1.942, 2.675, 7.751], [-5.809, 2.709, 7.777], [-11.395, 5.321, 9.552], [-7.661, 5.418, 9.556], [-1.843, 1.166, 9.577], [-3.926, 5.47, 9.625], [-9.572, 1.408, 9.51], [-5.912, 1.532, 9.821], [-7.732, 1.968, 11.302], [-4.599, 1.436, 11.582], [-7.683, 4.226, 11.597], [-10.463, 1.886, 11.617], [-1.909, 1.847, 11.797], [-10.813, 4.566, 11.807], [-4.331, 4.637, 11.84], [-5.906, 3.265, 12.408], [-6.448, 5.717, 12.768], [-9.031, 5.706, 12.736], [-9.126, 3.251, 12.954], [-0.308, 3.119, 13.089], [-3.318, 3.165, 13.174], [-0.286, 0.503, 13.174], [-3.201, 0.424, 13.305], [-7.642, 1.802, 14.285], [-4.968, 1.783, 14.273], [-4.938, 4.52, 14.375], [-7.643, 4.52, 14.492], [-10.35, 1.804, 14.565], [-10.392, 4.544, 14.575], [-1.764, 4.496, 14.553], [-1.808, 1.814, 14.564], [-3.506, 3.152, 15.798], [-3.486, 0.438, 15.825], [-6.28, 3.115, 15.924], [-0.285, 0.454, 15.993], [-0.242, 3.186, 16.004], [-8.931, 3.149, 16.056], [-8.905, 0.476, 16.019], [-6.279, 0.486, 15.968], [-1.923, 4.528, 17.311], [-10.395, 4.546, 17.51], [-10.421, 1.809, 17.504], [-7.57, 1.813, 17.624], [-7.576, 4.531, 17.586], [-4.806, 4.521, 17.412], [-4.788, 1.804, 17.414], [-1.942, 1.815, 17.292], [-0.492, 0.458, 18.756], [-9.039, 3.167, 19.115], [-6.106, 0.436, 19.08], [-3.296, 3.17, 18.869], [-9.009, 0.444, 19.111], [-6.087, 3.168, 19.089], [-3.295, 0.442, 18.854], [-0.483, 3.16, 18.763], [-1.838, 1.808, 20.38], [-10.668, 1.795, 20.392], [-10.633, 4.535, 20.402], [-7.573, 4.525, 20.566], [-7.576, 1.809, 20.519], [-4.571, 1.793, 20.484], [-4.604, 4.534, 20.476], [-1.832, 4.538, 20.295]]}}, {"contact_face": "(100)", "contact_strains_percent": [6.1, 0.1], "area_angstrom2": 105.0, "formula": "Ga92Ni61P70V24", "electron_barrier_eV": 1.19, "hole_barrier_eV": 1.04, "interface_energy_J_per_m2": 0.84, "k_mesh": [4, 2, 1], "largest_force_eV_per_angstrom": 0.068, "relaxation_settled": true, "thickest_mixed_layer_angstrom": 0.7, "contact_atoms": 109, "contact_atoms_over_3.6_angstrom_from_the_semiconductors": 59, "structure_from_the_learned_potential": {"lattice_angstrom": [[-7.707, 5.45, 0.0], [-3.854, -10.9, 0.0], [0.406, 0.872, 38.668]], "species": ["Ni", "Ni", "Ni", "Ni", "Ni", "Ni", "Ni", "Ni", "Ni", "Ni", "Ni", "Ni", "V", "Ga", "Ga", "V", "Ga", "V", "V", "Ga", "V", "Ga", "Ga", "V", "Ni", "Ni", "Ni", "Ni", "Ni", "Ni", "Ni", "Ni", "Ni", "Ni", "P", "P", "Ni", "P", "Ni", "Ga", "P", "Ni", "P", "Ga", "Ga", "P", "P", "Ga", "P", "Ga", "Ga", "Ga", "P", "P", "Ga", "Ga", "Ga", "Ga", "Ga", "P", "P", "Ga", "P", "P", "P", "Ga", "P", "Ga", "P", "Ga", "P", "Ga", "P", "Ga", "P", "Ga", "P", "Ga", "P", "Ga", "P", "Ga", "P", "Ga", "P", "Ga", "P", "Ga", "P", "Ga", "P", "Ga", "P", "Ga", "P", "Ga", "P", "Ga", "P", "Ga", "P", "Ga", "P", "Ga", "P", "Ga", "P", "Ga", "P", "Ga", "P", "Ga", "P", "Ga", "P", "Ga", "P", "Ga", "P", "Ga", "P", "Ga", "P", "Ga", "P", "Ga", "P", "Ga", "P", "Ga", "P", "Ga", "P", "Ga", "P", "P", "P", "P", "P", "P", "Ga", "Ga", "Ga", "Ga", "Ga", "Ga", "Ga", "Ga", "Ga", "P", "P", "Ga", "P", "P", "P", "P", "P", "Ga", "Ga", "P", "P", "Ga", "Ga", "Ga", "P", "Ga", "Ga", "Ga", "Ga", "Ga", "P", "P", "P", "P", "Ni", "P", "Ni", "Ni", "Ni", "Ni", "Ni", "Ni", "Ni", "Ni", "Ni", "Ni", "Ni", "Ga", "Ga", "V", "V", "V", "Ga", "Ga", "V", "Ga", "V", "V", "Ga", "Ni", "Ni", "Ni", "Ni", "Ni", "Ni", "Ni", "Ni", "Ni", "Ni", "Ni", "Ni", "V", "V", "V", "V", "V", "V", "Ga", "Ga", "Ga", "Ga", "Ga", "Ga", "Ni", "Ni", "Ni", "Ni", "Ni", "Ni", "Ni", "Ni", "Ni", "Ni", "Ni", "Ni", "V", "V", "V", "V", "V", "V", "Ga", "Ga", "Ga", "Ga", "Ga", "Ga"], "cartesian_positions_angstrom": [[-3.587, -5.739, -15.565], [-2.399, -3.165, -15.566], [-7.548, -7.731, -15.571], [-4.434, -8.664, -15.532], [-4.423, 0.352, -15.56], [-9.385, -3.892, -15.537], [-1.591, -0.379, -15.514], [-8.36, -1.411, -15.474], [-6.06, -4.84, -15.508], [-6.208, 4.196, -15.519], [-7.525, 1.432, -15.497], [-5.321, -2.23, -15.46], [-8.107, -5.673, -14.285], [-5.582, -6.86, -14.287], [-5.503, 2.154, -14.279], [-6.494, -0.362, -14.173], [-3.437, -1.463, -14.21], [-2.517, 1.387, -14.165], [-8.305, 3.335, -14.109], [-7.094, -3.194, -14.064], [-10.429, -1.911, -13.988], [-11.26, -4.981, -14.059], [-9.253, 0.61, -13.963], [-4.191, -4.176, -13.817], [-9.252, -4.029, -13.088], [-7.588, -7.735, -12.997], [-8.346, -1.537, -12.96], [-6.133, 4.11, -12.92], [-4.414, -8.463, -12.908], [-4.334, 0.392, -12.839], [-5.44, -1.919, -12.727], [-6.119, -5.097, -12.739], [-7.288, 1.674, -12.727], [-1.897, -0.485, -12.685], [-4.406, -6.376, -11.996], [-8.196, -5.828, -11.927], [-1.94, -2.911, -11.858], [-6.851, -0.398, -11.837], [-2.468, -5.462, -11.798], [-2.455, 1.718, -11.624], [-7.909, 3.848, -11.658], [-4.293, -3.648, -11.446], [-3.658, -1.46, -11.48], [-9.959, -2.5, -11.421], [-5.303, 2.332, -11.431], [-1.882, -4.068, -9.925], [-5.73, -3.946, -9.759], [-7.724, -5.169, -9.698], [-9.772, -3.967, -9.574], [-7.708, 5.343, -9.663], [-7.596, 0.126, -9.604], [-3.876, -5.432, -9.614], [-1.934, 1.224, -9.464], [-5.612, 1.371, -9.365], [-3.821, -0.166, -9.444], [-1.906, -2.833, -7.794], [-5.794, -2.766, -7.735], [-5.808, -8.106, -7.698], [-9.676, -2.688, -7.634], [-7.69, -6.68, -7.796], [-7.708, -1.369, -7.764], [-5.696, 2.82, -7.575], [-7.699, 4.031, -7.712], [-3.87, -6.779, -7.705], [-3.832, -1.501, -7.59], [-3.829, -0.007, -5.76], [-5.794, -4.079, -5.773], [-7.696, -5.434, -5.779], [-5.757, 1.351, -5.75], [-0.021, -0.003, -5.794], [-1.904, -4.115, -5.806], [-3.866, -5.426, -5.769], [-5.786, -9.511, -5.793], [-7.69, -0.023, -5.803], [-9.644, -4.098, -5.762], [-5.781, -8.175, -3.854], [-3.854, -1.362, -3.854], [-5.781, -2.725, -3.854], [-7.708, -6.812, -3.854], [-9.634, -2.725, -3.854], [-7.708, 4.088, -3.854], [-1.927, -2.725, -3.854], [-3.854, -6.812, -3.854], [-5.781, 2.725, -3.854], [-7.708, -1.362, -3.854], [-3.854, -5.45, -1.927], [-5.781, -9.538, -1.927], [-3.854, 0.0, -1.927], [-5.781, -4.088, -1.927], [-7.708, 0.0, -1.927], [-9.634, -4.088, -1.927], [-3.854, -10.9, -1.927], [-1.927, -4.088, -1.927], [-7.708, -5.45, -1.927], [-5.781, 1.362, -1.927], [-1.927, -2.725, 0.0], [-3.854, -6.812, 0.0], [-5.781, -8.175, 0.0], [-3.854, -1.362, 0.0], [-5.781, 2.725, 0.0], [-7.708, -1.362, 0.0], [-9.634, -2.725, 0.0], [-7.708, 4.088, 0.0], [-5.781, -2.725, 0.0], [-7.708, -6.812, 0.0], [-3.854, -10.9, 1.927], [-1.927, -4.088, 1.927], [-3.854, -5.45, 1.927], [-5.781, -9.538, 1.927], [-7.708, -5.45, 1.927], [-5.781, 1.362, 1.927], [-7.708, 0.0, 1.927], [-9.634, -4.088, 1.927], [-3.854, 0.0, 1.927], [-5.781, -4.088, 1.927], [-9.634, -2.725, 3.854], [-7.708, 4.088, 3.854], [-1.927, -2.725, 3.854], [-3.854, -6.812, 3.854], [-5.781, -2.725, 3.854], [-7.708, -6.812, 3.854], [-5.781, 2.725, 3.854], [-7.708, -1.362, 3.854], [-5.781, -8.175, 3.854], [-3.854, -1.362, 3.854], [-7.708, -0.019, 5.796], [-9.647, -4.07, 5.813], [-3.849, -10.9, 5.778], [-1.919, -4.103, 5.775], [-3.851, -0.004, 5.774], [-5.786, -4.084, 5.794], [-7.718, -5.431, 5.754], [-5.78, 1.345, 5.757], [-3.862, -5.447, 5.78], [-5.782, -9.544, 5.779], [-7.716, -6.792, 7.663], [-3.838, -1.402, 7.677], [-7.685, 4.079, 7.704], [-3.894, -6.801, 7.715], [-7.721, -1.386, 7.736], [-5.798, -8.174, 7.693], [-1.907, -2.738, 7.691], [-5.764, 2.704, 7.667], [-5.787, -2.727, 7.731], [-9.67, -2.708, 7.763], [-7.737, -5.357, 9.527], [-3.796, -0.073, 9.598], [-3.918, -5.421, 9.63], [-7.675, 5.452, 9.63], [-5.742, 1.249, 9.521], [-1.953, -4.161, 9.576], [-7.734, -0.027, 9.666], [-1.919, 1.323, 9.619], [-5.81, -4.013, 9.731], [-9.661, -4.023, 9.752], [-7.754, -6.774, 11.338], [-7.652, 3.863, 11.376], [-5.837, -8.114, 11.428], [-5.68, 2.564, 11.451], [-3.694, -1.461, 11.544], [-3.934, -6.763, 11.559], [-5.854, -2.472, 11.558], [-1.841, -2.968, 11.558], [-9.682, -2.676, 11.767], [-7.813, -1.153, 11.764], [-5.722, 0.801, 13.263], [-7.704, -5.484, 13.319], [-7.854, 4.43, 13.574], [-4.569, -5.949, 13.659], [-3.181, -0.656, 13.687], [-5.963, -8.777, 13.727], [-9.055, 1.412, 13.746], [-10.512, -3.896, 13.842], [-6.458, -2.426, 13.931], [-7.668, -0.401, 13.957], [-5.115, 3.174, 14.198], [-8.424, -3.427, 14.473], [-6.05, -4.438, 14.819], [-9.74, -5.75, 14.834], [-7.189, 2.314, 14.89], [-3.88, 1.385, 14.903], [-1.358, 0.454, 14.982], [-4.284, -8.039, 15.009], [-6.721, -7.022, 14.969], [-1.872, -2.215, 15.068], [-5.153, -0.987, 14.996], [-2.987, -4.837, 15.084], [-9.819, -1.422, 16.123], [-4.125, -3.024, 16.117], [-4.89, -5.959, 16.269], [-6.984, -2.252, 16.236], [-10.569, -4.027, 16.309], [-7.768, 4.24, 16.344], [-6.178, 0.592, 16.318], [-8.8, 1.186, 16.288], [-7.868, -4.975, 16.329], [-3.104, -0.53, 16.364], [-5.016, 3.171, 16.472], [-6.117, -8.698, 16.559], [-5.871, -4.069, 17.554], [-4.069, -7.797, 17.631], [-1.958, -2.347, 17.623], [-5.13, -1.257, 17.606], [-4.204, 1.218, 17.726], [-3.154, -4.852, 17.612], [-9.728, -5.886, 17.743], [-1.013, 0.535, 17.726], [-7.937, -0.599, 17.71], [-8.824, -3.076, 17.727], [-6.934, -6.709, 17.734], [-7.015, 2.397, 17.725], [-6.098, 0.481, 19.081], [-4.008, -3.053, 18.953], [-9.913, -1.309, 18.999], [-7.832, -4.883, 19.07], [-6.056, -8.611, 19.122], [-7.832, 4.167, 19.101], [-4.992, -5.911, 19.015], [-10.69, -4.054, 19.079], [-5.017, 3.148, 19.11], [-2.981, -0.5, 19.013], [-8.867, 1.273, 19.03], [-6.847, -2.315, 19.065], [-3.168, -4.898, 20.338], [-8.863, -3.04, 20.45], [-6.982, -6.724, 20.427], [-1.117, 0.543, 20.399], [-7.067, 2.259, 20.445], [-5.027, -1.272, 20.382], [-4.1, 1.232, 20.417], [-1.952, -2.312, 20.387], [-7.933, -0.561, 20.461], [-5.789, -4.058, 20.428], [-4.087, -7.771, 20.418], [-9.649, -5.835, 20.477], [-6.883, -2.278, 21.853], [-5.012, -5.92, 21.759], [-10.752, -4.077, 21.806], [-5.082, 3.105, 21.737], [-3.005, -0.488, 21.712], [-8.901, 1.286, 21.813], [-6.038, -8.61, 21.783], [-7.81, 4.186, 21.799], [-6.051, 0.433, 21.832], [-3.936, -3.036, 21.721], [-9.953, -1.27, 21.778], [-7.772, -4.839, 21.787]]}, "structure_relaxed_in_r2scan": {"lattice_angstrom": [[-7.707, 5.45, 0.0], [-3.854, -10.9, 0.0], [0.421, 0.88, 38.638]], "species": ["Ni", "Ni", "Ni", "Ni", "Ni", "Ni", "Ni", "Ni", "Ni", "Ni", "Ni", "Ni", "V", "Ga", "Ga", "V", "Ga", "V", "V", "Ga", "V", "Ga", "Ga", "V", "Ni", "Ni", "Ni", "Ni", "Ni", "Ni", "Ni", "Ni", "Ni", "Ni", "P", "P", "Ni", "P", "Ni", "Ga", "P", "Ni", "P", "Ga", "Ga", "P", "P", "Ga", "P", "Ga", "Ga", "Ga", "P", "P", "Ga", "Ga", "Ga", "Ga", "Ga", "P", "P", "Ga", "P", "P", "P", "Ga", "P", "Ga", "P", "Ga", "P", "Ga", "P", "Ga", "P", "Ga", "P", "Ga", "P", "Ga", "P", "Ga", "P", "Ga", "P", "Ga", "P", "Ga", "P", "Ga", "P", "Ga", "P", "Ga", "P", "Ga", "P", "Ga", "P", "Ga", "P", "Ga", "P", "Ga", "P", "Ga", "P", "Ga", "P", "Ga", "P", "Ga", "P", "Ga", "P", "Ga", "P", "Ga", "P", "Ga", "P", "Ga", "P", "Ga", "P", "Ga", "P", "Ga", "P", "Ga", "P", "Ga", "P", "Ga", "P", "P", "P", "P", "P", "P", "Ga", "Ga", "Ga", "Ga", "Ga", "Ga", "Ga", "Ga", "Ga", "P", "P", "Ga", "P", "P", "P", "P", "P", "Ga", "Ga", "P", "P", "Ga", "Ga", "Ga", "P", "Ga", "Ga", "Ga", "Ga", "Ga", "P", "P", "P", "P", "Ni", "P", "Ni", "Ni", "Ni", "Ni", "Ni", "Ni", "Ni", "Ni", "Ni", "Ni", "Ni", "Ga", "Ga", "V", "V", "V", "Ga", "Ga", "V", "Ga", "V", "V", "Ga", "Ni", "Ni", "Ni", "Ni", "Ni", "Ni", "Ni", "Ni", "Ni", "Ni", "Ni", "Ni", "V", "V", "V", "V", "V", "V", "Ga", "Ga", "Ga", "Ga", "Ga", "Ga", "Ni", "Ni", "Ni", "Ni", "Ni", "Ni", "Ni", "Ni", "Ni", "Ni", "Ni", "Ni", "V", "V", "V", "V", "V", "V", "Ga", "Ga", "Ga", "Ga", "Ga", "Ga"], "cartesian_positions_angstrom": [[-3.609, -5.764, -15.597], [-2.368, -3.119, -15.611], [-7.563, -7.78, -15.583], [-4.392, -8.562, -15.525], [-4.39, 0.39, -15.55], [-9.389, -3.906, -15.509], [-1.662, -0.47, -15.465], [-8.308, -1.384, -15.482], [-6.039, -4.81, -15.509], [-6.218, 4.237, -15.496], [-7.562, 1.376, -15.48], [-5.4, -2.231, -15.477], [-8.115, -5.709, -14.29], [-5.603, -6.818, -14.291], [-5.54, 2.17, -14.275], [-6.468, -0.348, -14.113], [-3.521, -1.541, -14.21], [-2.476, 1.407, -14.172], [-8.266, 3.312, -14.118], [-7.152, -3.189, -14.104], [-10.372, -2.007, -14.052], [-11.301, -4.943, -14.036], [-9.309, 0.601, -13.996], [-4.214, -4.232, -13.823], [-9.242, -4.093, -13.068], [-7.574, -7.759, -13.012], [-8.359, -1.551, -12.969], [-6.133, 4.13, -12.9], [-4.426, -8.362, -12.928], [-4.273, 0.392, -12.889], [-5.496, -1.924, -12.657], [-6.222, -5.037, -12.74], [-7.342, 1.622, -12.734], [-1.903, -0.522, -12.771], [-4.373, -6.194, -12.127], [-8.203, -5.862, -11.916], [-1.935, -2.897, -11.814], [-6.959, -0.438, -11.8], [-2.399, -5.446, -11.764], [-2.401, 1.69, -11.655], [-7.934, 3.881, -11.685], [-4.259, -3.628, -11.418], [-3.647, -1.424, -11.519], [-9.988, -2.487, -11.45], [-5.318, 2.25, -11.516], [-1.885, -4.052, -9.884], [-5.72, -3.997, -9.755], [-7.734, -5.204, -9.691], [-9.772, -3.964, -9.608], [-7.696, 5.331, -9.682], [-7.599, 0.148, -9.58], [-3.845, -5.463, -9.634], [-1.934, 1.208, -9.475], [-5.605, 1.382, -9.397], [-3.822, -0.175, -9.465], [-1.912, -2.825, -7.782], [-5.794, -2.768, -7.752], [-5.808, -8.123, -7.714], [-9.666, -2.701, -7.654], [-7.686, -6.686, -7.779], [-7.704, -1.368, -7.753], [-5.699, 2.819, -7.59], [-7.698, 4.033, -7.712], [-3.864, -6.798, -7.71], [-3.842, -1.492, -7.588], [-3.832, -0.003, -5.761], [-5.788, -4.075, -5.778], [-7.691, -5.431, -5.775], [-5.76, 1.354, -5.756], [-0.016, -0.004, -5.8], [-1.909, -4.115, -5.797], [-3.865, -5.432, -5.778], [-5.784, -9.513, -5.792], [-7.694, -0.021, -5.802], [-9.638, -4.095, -5.765], [-5.781, -8.175, -3.854], [-3.854, -1.362, -3.854], [-5.781, -2.725, -3.854], [-7.708, -6.812, -3.854], [-9.634, -2.725, -3.854], [-7.708, 4.088, -3.854], [-1.927, -2.725, -3.854], [-3.854, -6.812, -3.854], [-5.781, 2.725, -3.854], [-7.708, -1.362, -3.854], [-3.854, -5.45, -1.927], [-5.781, -9.538, -1.927], [-3.854, 0.0, -1.927], [-5.781, -4.088, -1.927], [-7.708, 0.0, -1.927], [-9.634, -4.088, -1.927], [-3.854, -10.9, -1.927], [-1.927, -4.088, -1.927], [-7.708, -5.45, -1.927], [-5.781, 1.362, -1.927], [-1.927, -2.725, 0.0], [-3.854, -6.812, 0.0], [-5.781, -8.175, 0.0], [-3.854, -1.362, 0.0], [-5.781, 2.725, 0.0], [-7.708, -1.362, 0.0], [-9.634, -2.725, 0.0], [-7.708, 4.088, 0.0], [-5.781, -2.725, 0.0], [-7.708, -6.812, 0.0], [-3.854, -10.9, 1.927], [-1.927, -4.088, 1.927], [-3.854, -5.45, 1.927], [-5.781, -9.538, 1.927], [-7.708, -5.45, 1.927], [-5.781, 1.362, 1.927], [-7.708, 0.0, 1.927], [-9.634, -4.088, 1.927], [-3.854, 0.0, 1.927], [-5.781, -4.088, 1.927], [-9.634, -2.725, 3.854], [-7.708, 4.088, 3.854], [-1.927, -2.725, 3.854], [-3.854, -6.812, 3.854], [-5.781, -2.725, 3.854], [-7.708, -6.812, 3.854], [-5.781, 2.725, 3.854], [-7.708, -1.362, 3.854], [-5.781, -8.175, 3.854], [-3.854, -1.362, 3.854], [-7.71, -0.02, 5.796], [-9.643, -4.074, 5.813], [-3.849, -10.904, 5.788], [-1.921, -4.098, 5.778], [-3.853, -0.003, 5.776], [-5.78, -4.083, 5.798], [-7.71, -5.436, 5.764], [-5.783, 1.348, 5.752], [-3.858, -5.454, 5.787], [-5.781, -9.54, 5.786], [-7.705, -6.792, 7.679], [-3.842, -1.396, 7.682], [-7.69, 4.085, 7.719], [-3.884, -6.802, 7.727], [-7.716, -1.391, 7.732], [-5.788, -8.179, 7.715], [-1.914, -2.73, 7.699], [-5.762, 2.721, 7.656], [-5.783, -2.735, 7.748], [-9.664, -2.721, 7.777], [-7.739, -5.38, 9.565], [-3.799, -0.071, 9.609], [-3.909, -5.439, 9.658], [-7.666, 5.435, 9.674], [-5.736, 1.268, 9.493], [-1.956, -4.152, 9.575], [-7.725, -0.003, 9.638], [-1.914, 1.315, 9.64], [-5.804, -4.024, 9.751], [-9.653, -4.026, 9.771], [-7.762, -6.798, 11.398], [-7.654, 3.849, 11.433], [-5.826, -8.134, 11.472], [-5.694, 2.516, 11.456], [-3.685, -1.442, 11.567], [-3.905, -6.796, 11.582], [-5.849, -2.451, 11.586], [-1.841, -2.98, 11.583], [-9.6, -2.697, 11.831], [-7.799, -1.111, 11.717], [-5.72, 0.802, 13.296], [-7.734, -5.409, 13.316], [-7.767, 4.536, 13.621], [-4.598, -5.905, 13.624], [-3.168, -0.623, 13.705], [-5.981, -8.714, 13.812], [-9.098, 1.419, 13.776], [-10.546, -3.99, 13.808], [-6.501, -2.405, 13.94], [-7.695, -0.401, 13.925], [-5.173, 3.162, 14.279], [-8.476, -3.367, 14.402], [-6.05, -4.406, 14.795], [-9.633, -5.742, 14.927], [-7.214, 2.293, 14.895], [-3.872, 1.404, 14.97], [-1.353, 0.508, 15.023], [-4.234, -7.974, 14.982], [-6.871, -6.985, 14.985], [-1.833, -2.148, 15.071], [-5.122, -1.03, 15.005], [-3.002, -4.944, 15.08], [-9.74, -1.466, 16.078], [-4.031, -3.049, 16.119], [-4.948, -5.935, 16.221], [-6.983, -2.248, 16.234], [-10.676, -4.039, 16.313], [-7.715, 4.26, 16.377], [-6.153, 0.556, 16.297], [-8.859, 1.204, 16.267], [-7.79, -4.9, 16.336], [-3.108, -0.516, 16.34], [-5.118, 3.136, 16.532], [-6.022, -8.608, 16.544], [-5.808, -4.01, 17.534], [-3.989, -7.723, 17.632], [-1.898, -2.272, 17.617], [-5.111, -1.281, 17.581], [-4.064, 1.293, 17.713], [-3.181, -4.97, 17.584], [-9.588, -5.742, 17.675], [-1.145, 0.492, 17.727], [-7.914, -0.56, 17.702], [-8.872, -3.103, 17.71], [-7.053, -6.761, 17.744], [-7.115, 2.274, 17.677], [-6.028, 0.487, 19.027], [-3.974, -3.085, 18.928], [-9.858, -1.32, 18.996], [-7.78, -4.872, 19.078], [-5.977, -8.594, 19.107], [-7.765, 4.157, 19.054], [-5.072, -5.916, 18.988], [-10.768, -4.064, 19.062], [-5.104, 3.155, 19.111], [-3.05, -0.514, 19.015], [-8.952, 1.27, 19.027], [-6.883, -2.301, 19.042], [-3.239, -4.977, 20.312], [-8.915, -3.083, 20.437], [-7.059, -6.823, 20.413], [-1.18, 0.461, 20.368], [-7.105, 2.184, 20.406], [-5.045, -1.292, 20.363], [-4.021, 1.307, 20.392], [-1.892, -2.237, 20.369], [-7.859, -0.503, 20.432], [-5.754, -3.999, 20.392], [-3.991, -7.694, 20.398], [-9.621, -5.756, 20.463], [-6.891, -2.274, 21.81], [-5.047, -5.913, 21.738], [-10.785, -4.059, 21.82], [-5.117, 3.133, 21.748], [-3.037, -0.476, 21.727], [-8.914, 1.302, 21.793], [-5.94, -8.622, 21.763], [-7.755, 4.183, 21.764], [-5.987, 0.461, 21.811], [-3.892, -3.024, 21.685], [-9.862, -1.252, 21.755], [-7.736, -4.845, 21.768]]}}, {"contact_face": "(110)", "contact_strains_percent": [-5.1, -5.1], "area_angstrom2": 42.0, "formula": "Ga35Ni28P26V13", "electron_barrier_eV": 1.16, "hole_barrier_eV": 1.07, "interface_energy_J_per_m2": 0.25, "k_mesh": [4, 4, 1], "largest_force_eV_per_angstrom": 0.119, "relaxation_settled": true, "thickest_mixed_layer_angstrom": 0.2, "contact_atoms": 53, "contact_atoms_over_3.6_angstrom_from_the_semiconductors": 35, "structure_from_the_learned_potential": {"lattice_angstrom": [[3.854, 5.45, 0.0], [-3.854, 5.45, 0.0], [-1.882, 2.76, 37.654]], "species": ["Ni", "Ga", "Ni", "Ni", "Ga", "Ni", "V", "V", "Ga", "Ni", "Ga", "V", "V", "Ni", "Ni", "Ni", "P", "Ni", "Ni", "P", "Ga", "P", "P", "Ga", "Ga", "Ga", "Ga", "P", "P", "Ga", "P", "Ga", "P", "Ga", "P", "Ga", "P", "Ga", "P", "Ga", "P", "Ga", "P", "Ga", "P", "Ga", "P", "Ga", "P", "Ga", "P", "Ga", "P", "Ga", "P", "Ga", "P", "P", "P", "Ga", "Ga", "Ga", "Ga", "P", "P", "V", "Ni", "Ni", "P", "P", "V", "V", "Ni", "Ga", "Ga", "Ni", "Ni", "Ni", "V", "V", "Ni", "Ni", "Ni", "Ni", "Ga", "Ga", "V", "V", "Ni", "Ni", "Ni", "Ni", "Ga", "Ga", "V", "V", "Ni", "Ni", "Ni", "Ni", "Ga", "Ga"], "cartesian_positions_angstrom": [[1.843, 5.502, -15.901], [-0.039, 4.075, -15.517], [1.887, 8.177, -15.865], [-1.997, 8.166, -15.858], [-0.076, 9.562, -15.66], [-1.944, 5.459, -15.792], [-0.063, 6.905, -15.518], [-0.049, 1.32, -15.487], [1.867, 6.779, -13.745], [-0.113, 5.359, -13.525], [-1.989, 6.886, -13.67], [-2.392, 4.116, -13.622], [2.142, 4.15, -13.612], [-0.128, 2.862, -13.375], [0.004, 7.726, -12.753], [-0.046, 0.464, -12.758], [0.233, 4.283, -11.67], [-1.684, 5.462, -11.533], [1.746, 2.734, -11.539], [-0.272, 9.549, -11.61], [-1.772, 2.743, -11.463], [-1.998, 6.911, -9.744], [1.96, 6.847, -9.587], [-0.025, 5.573, -9.578], [0.019, 10.883, -9.598], [-1.927, 8.164, -7.72], [1.95, 8.206, -7.666], [0.016, 4.115, -7.726], [0.002, 9.517, -7.692], [0.002, -0.004, -5.773], [-1.928, 6.807, -5.79], [0.006, 5.453, -5.778], [1.935, 6.812, -5.774], [1.927, 2.725, -3.854], [0.0, 9.538, -3.854], [-1.927, 2.725, -3.854], [0.0, 4.088, -3.854], [0.0, 0.0, -1.927], [-1.927, 6.812, -1.927], [0.0, 5.45, -1.927], [1.927, 6.812, -1.927], [-1.927, 8.175, 0.0], [0.0, 9.538, 0.0], [-1.927, 2.725, 0.0], [0.0, 4.088, 0.0], [0.0, 0.0, 1.927], [-1.927, 6.812, 1.927], [0.0, 5.45, 1.927], [1.927, 6.812, 1.927], [1.927, 2.725, 3.854], [0.0, 9.538, 3.854], [-1.927, 2.725, 3.854], [0.0, 4.088, 3.854], [-0.004, -0.004, 5.789], [-1.929, 6.814, 5.79], [-0.004, 5.467, 5.741], [1.922, 6.814, 5.789], [-0.007, 4.013, 7.617], [-0.006, 9.567, 7.742], [-1.883, 8.151, 7.737], [1.871, 8.15, 7.737], [-0.012, 5.376, 9.424], [-0.009, 10.914, 9.695], [-1.946, 6.889, 9.736], [1.928, 6.888, 9.738], [-0.011, 6.867, 11.386], [1.928, 8.34, 11.431], [-1.948, 8.336, 11.436], [-0.011, 4.134, 11.545], [-0.011, 9.494, 11.6], [-1.92, 4.177, 13.417], [1.888, 4.177, 13.42], [-0.014, 5.539, 13.315], [1.927, 6.837, 13.472], [-1.957, 6.834, 13.476], [-0.015, 2.664, 13.282], [-0.016, 10.888, 13.388], [-0.017, 8.182, 13.597], [-0.015, 6.825, 15.556], [-0.021, 1.402, 15.429], [-1.936, 5.514, 15.75], [1.899, 5.499, 15.741], [-1.929, 8.206, 15.652], [1.893, 8.217, 15.648], [-0.017, 9.609, 15.529], [-0.019, 4.117, 15.403], [-1.958, 4.134, 17.802], [1.916, 4.112, 17.798], [-0.019, 8.225, 17.548], [-0.023, 2.782, 17.466], [-0.026, 10.986, 17.538], [-0.016, 5.433, 17.543], [-1.94, 6.864, 17.839], [1.897, 6.869, 17.804], [-0.038, 6.862, 19.739], [-0.007, 1.427, 19.733], [-1.942, 5.484, 20.085], [1.9, 5.512, 19.964], [-1.948, 8.235, 20.093], [1.902, 8.234, 19.988], [-0.026, 9.605, 19.695], [-0.018, 4.121, 19.716]]}, "structure_relaxed_in_r2scan": {"lattice_angstrom": [[3.854, 5.45, 0.0], [-3.854, 5.45, 0.0], [-1.882, 2.739, 37.682]], "species": ["Ni", "Ga", "Ni", "Ni", "Ga", "Ni", "V", "V", "Ga", "Ni", "Ga", "V", "V", "Ni", "Ni", "Ni", "P", "Ni", "Ni", "P", "Ga", "P", "P", "Ga", "Ga", "Ga", "Ga", "P", "P", "Ga", "P", "Ga", "P", "Ga", "P", "Ga", "P", "Ga", "P", "Ga", "P", "Ga", "P", "Ga", "P", "Ga", "P", "Ga", "P", "Ga", "P", "Ga", "P", "Ga", "P", "Ga", "P", "P", "P", "Ga", "Ga", "Ga", "Ga", "P", "P", "V", "Ni", "Ni", "P", "P", "V", "V", "Ni", "Ga", "Ga", "Ni", "Ni", "Ni", "V", "V", "Ni", "Ni", "Ni", "Ni", "Ga", "Ga", "V", "V", "Ni", "Ni", "Ni", "Ni", "Ga", "Ga", "V", "V", "Ni", "Ni", "Ni", "Ni", "Ga", "Ga"], "cartesian_positions_angstrom": [[1.832, 5.534, -15.901], [-0.03, 4.083, -15.534], [1.91, 8.169, -15.872], [-2.008, 8.173, -15.873], [-0.069, 9.582, -15.72], [-1.914, 5.478, -15.763], [-0.07, 6.942, -15.556], [-0.022, 1.336, -15.529], [1.87, 6.775, -13.761], [-0.08, 5.361, -13.551], [-1.955, 6.889, -13.647], [-2.466, 4.093, -13.647], [2.23, 4.136, -13.646], [-0.13, 2.847, -13.4], [0.033, 7.727, -12.702], [-0.034, 0.484, -12.758], [0.206, 4.256, -11.711], [-1.644, 5.459, -11.513], [1.754, 2.759, -11.521], [-0.272, 9.574, -11.596], [-1.727, 2.713, -11.476], [-2.043, 6.899, -9.734], [1.927, 6.839, -9.578], [-0.057, 5.571, -9.595], [-0.015, 10.878, -9.566], [-1.945, 8.152, -7.72], [1.938, 8.198, -7.665], [0.003, 4.114, -7.731], [-0.015, 9.504, -7.672], [-0.005, -0.008, -5.772], [-1.935, 6.808, -5.783], [-0.001, 5.45, -5.785], [1.93, 6.813, -5.767], [1.927, 2.725, -3.854], [0.0, 9.538, -3.854], [-1.927, 2.725, -3.854], [0.0, 4.088, -3.854], [0.0, 0.0, -1.927], [-1.927, 6.812, -1.927], [0.0, 5.45, -1.927], [1.927, 6.812, -1.927], [-1.927, 8.175, 0.0], [0.0, 9.538, 0.0], [-1.927, 2.725, 0.0], [0.0, 4.088, 0.0], [0.0, 0.0, 1.927], [-1.927, 6.812, 1.927], [0.0, 5.45, 1.927], [1.927, 6.812, 1.927], [1.927, 2.725, 3.854], [0.0, 9.538, 3.854], [-1.927, 2.725, 3.854], [0.0, 4.088, 3.854], [-0.004, -0.008, 5.793], [-1.928, 6.814, 5.781], [-0.003, 5.462, 5.746], [1.921, 6.815, 5.78], [-0.006, 4.01, 7.606], [-0.006, 9.578, 7.746], [-1.881, 8.15, 7.73], [1.868, 8.15, 7.73], [-0.009, 5.378, 9.42], [-0.01, 10.934, 9.712], [-1.938, 6.903, 9.724], [1.919, 6.903, 9.723], [-0.011, 6.903, 11.383], [1.91, 8.35, 11.43], [-1.931, 8.351, 11.431], [-0.012, 4.134, 11.534], [-0.012, 9.516, 11.619], [-1.899, 4.163, 13.388], [1.869, 4.158, 13.393], [-0.015, 5.534, 13.258], [1.916, 6.824, 13.47], [-1.946, 6.824, 13.478], [-0.015, 2.618, 13.25], [-0.017, 10.834, 13.47], [-0.016, 8.202, 13.694], [-0.009, 6.827, 15.593], [-0.019, 1.42, 15.464], [-1.939, 5.542, 15.76], [1.909, 5.514, 15.736], [-1.927, 8.209, 15.644], [1.898, 8.226, 15.623], [-0.012, 9.62, 15.602], [-0.017, 4.135, 15.364], [-1.967, 4.134, 17.776], [1.934, 4.116, 17.771], [-0.017, 8.205, 17.595], [-0.018, 2.825, 17.452], [-0.023, 11.008, 17.587], [-0.012, 5.409, 17.561], [-1.945, 6.87, 17.86], [1.908, 6.877, 17.803], [-0.03, 6.862, 19.783], [-0.011, 1.436, 19.8], [-1.939, 5.491, 20.065], [1.903, 5.508, 19.942], [-1.951, 8.22, 20.092], [1.899, 8.236, 19.976], [-0.027, 9.602, 19.711], [-0.014, 4.114, 19.724]]}}], "notes_on_the_results": {"notes": ["the search could add or remove atoms at the chemical potentials given, as if from a reservoir, and the interface energy includes what that gained; had the two crystals been their only source, with pure elements left over, the same cells would give 1.22 J/m², or less if those elements reacted in turn"]}, "run_times": ["structure search with the learned potential PET-MAD, 4 runs (102 to 247 atoms): 381 to 846 s each on 16 vCPUs (Intel Xeon).", "r²SCAN relaxation in our DFT code, 2 runs (102 to 155 atoms): 185 to 321 s each on 16 vCPUs (Intel Xeon).", "r²SCAN single point in our DFT code (155 atoms): 718 s on 16 vCPUs (AMD EPYC).", "r²SCAN relaxation in our DFT code (247 atoms): 363 s on 60 vCPUs (AMD EPYC).", "r²SCAN single point in our DFT code (247 atoms): 203 s on 60 vCPUs (AMD EPYC).", "r²SCAN single point in our DFT code (102 atoms): 110 s on 16 vCPUs (AMD EPYC)."]}